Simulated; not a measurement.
{"formula": "Sr2Rh2ZnGa", "space_group": "Ibam", "property": "orbital make-up of the electronic states", "method": {"name": "r²SCAN, with Löwdin's projections of the states", "program": "our DFT code", "known_error": "In our tests on 61 crystals, our DFT code and VASP agreed within 0.05 eV on a centre and 1 point on a share nine times in ten, but another choice of orbitals often changes a share by 10 to 60% of itself, and typically moves a centre by 0.1 eV, or by 0.3 for an early metal's d and 0.7 for a metal's p."}, "notes": ["Our DFT code projects the states on free atoms' orbitals, made orthogonal by Löwdin's method, and our own script averages over energy, so counts and shares are approximate.", "A shell's centre is the mean energy of the middle 80% of its filled states, over all its element's atoms, and its marks are the means around their 10% and 90% points. Its count includes its share of the bonds, so a formally empty shell has one too.", "In our tests against measurement (in arXiv:1505.05245 and arXiv:2007.11150), r²SCAN put the d states of Zn and Cd 1.6 to 3.2 eV too high.", "Energies are from the Fermi level, and states are counted down to −12 eV, or −17 for Zn 3d, Ga 4s and Ga 4p. A shell may have gaps between its marks, so its centre is a mean and needn't be a level. Weight in a distant band can pull a mark far out, and the centre too.", "Densities of states are of both spins, and are converged to about 5%, except beside narrow peaks and in dips. Those at the Fermi level are averaged over about 0.1 eV, so beside a steep edge they take in its tail.", "The rest of the states lies in shells that aren't named, such as most elements' outer s, or in no orbital, as between the atoms. Most metals' empty p shells aren't projected on, so their neighbours' counts and shares take in part of that weight.", "The empty d shell of Sr is projected on for the shares, and not for the counts.", "The d shell of Sr is wide enough to take in part of the neighbours' states, so its weight at the Fermi level can be too high."], "structure": {"cell": {"a": 6.169, "b": 14.284, "c": 6.181}, "sites": [["Sr", "8j", 0.2478, 0.1669, 0], ["Rh", "8j", 0.2405, 0.4103, 0], ["Zn", "4a", 0, 0, 0.25], ["Ga", "4b", 0.5, 0, 0.25]], "relaxed_in": "r²SCAN", "starting_structure": "a calculated one from the Alexandria database"}, "values": {"filled_shells": {"Rh 4d": {"electrons_per_atom": 8.8, "centre_eV": -1.96, "lower_mark_eV": -3.4, "upper_mark_eV": -1.2}, "Zn 3d": {"electrons_per_atom": 10.0, "centre_eV": -7.15, "lower_mark_eV": -7.3, "upper_mark_eV": -6.9}, "Ga 4s": {"electrons_per_atom": 1.4, "centre_eV": -6.58, "lower_mark_eV": -8.2, "upper_mark_eV": -1.8}, "Ga 4p": {"electrons_per_atom": 2.1, "centre_eV": -3.24, "lower_mark_eV": -6.1, "upper_mark_eV": -1.0}}, "states_at_the_fermi_level_per_eV_per_atom": 0.35, "mean_states_per_eV_per_atom_in_ranges_from_the_fermi_level": {"−1.5 to 0 eV": 0.71, "−0.3 to 0 eV": 0.29, "0 to 0.3 eV": 0.51, "0 to 1.5 eV": 0.58}, "shares_at_the_fermi_level_percent": {"Sr 4d": 28, "Rh 4d": 27, "Ga 4p": 11, "Ga 4s": 4, "the rest": 29}, "states_at_the_fermi_level_per_eV_per_atom_of_its_element": {"Sr 4d": 0.3, "Rh 4d": 0.29, "Zn 3d": 0.008, "Ga 4s": 0.084, "Ga 4p": 0.23}}, "ground_state": {"method": "r²SCAN", "program": "our DFT code", "energy_above_hull_meV_per_atom": 89, "magnetic_order": "none"}, "notes_on_the_results": {"notes": ["Within 1.5 eV of the Fermi level the density of states, per eV and atom and averaged over about 0.1 eV, is highest (3.28) at the lower end of that range. Within 1.5 eV of the Fermi level it is lowest (0.27) at −0.20 eV."]}, "run_times": {"this_property": ["Our DFT code, r²SCAN single point with density of states, 2 runs (12 atoms, 7×7×7 k-mesh, 12×12×12 k-mesh for the density of states): 41 to 64 s each on 16 vCPUs.", "Of these, the runs added for the analysis of the shells (methods run: r²SCAN) used 11 vCPU-minutes.", "Of these, the runs added for the analysis of the Fermi level (methods run: r²SCAN) used 17 vCPU-minutes.", "A calculation may also rest on runs that weren't added for it."]}}